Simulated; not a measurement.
{"formula": "La4As3Se", "space_group": "Pmmm", "property": "electric field gradients and quadrupole couplings", "method": {"name": "r²SCAN+rVV10", "program": "dft", "known_error": "In our tests on 74 crystals, 83 quadrupole couplings of various elements lay typically 10% from the measured ones, and within 25% four times in five, though small ones can be far off."}, "notes": ["The gradients are for atoms at rest. Vzz is the tensor's principal value of largest size. A coupling is the size of eQVzz/h, for the isotope's tabulated quadrupole moment Q (Stone, IAEA, INDC(NDS)-0833, 2021). A site's number counts its element's sites in the structure's order.", "At La1, La2, La3 and Se, a coarser mesh of k-points may change the gradient by up to a quarter, or by 0.04 × 10²¹ V/m² where it is small."], "structure": {"cell": {"a": 4.348, "b": 6.147, "c": 8.702}, "sites": [["La", "1a", 0, 0, 0], ["La", "1c", 0, 0, 0.5], ["La", "2t", 0.5, 0.5, 0.2431], ["As", "1e", 0, 0.5, 0], ["As", "2s", 0.5, 0, 0.2527], ["Se", "1g", 0, 0.5, 0.5]], "relaxed_in": "r²SCAN+rVV10", "starting_structure": "a guess, made by putting other elements into a known structure and scaling its cell"}, "values": {"sites": {"La1": {"Vzz_1e21_V_per_m2": -0.49, "asymmetry": 0.31, "isotope": "139La", "quadrupole_coupling_size_MHz": 2.43, "highest_NQR_line_MHz": 0.516}, "La2": {"Vzz_1e21_V_per_m2": 8.04, "asymmetry": 0.01, "isotope": "139La", "quadrupole_coupling_size_MHz": 40.0, "highest_NQR_line_MHz": 8.58}, "La3": {"Vzz_1e21_V_per_m2": -3.95, "asymmetry": 0.11, "isotope": "139La", "quadrupole_coupling_size_MHz": 19.7, "highest_NQR_line_MHz": 4.21}, "As1": {"Vzz_1e21_V_per_m2": -0.9, "asymmetry": 0.78, "Vzz_axis": "along a", "isotope": "75As", "quadrupole_coupling_size_MHz": 6.77, "highest_NQR_line_MHz": 3.71}, "As2": {"Vzz_1e21_V_per_m2": 0.69, "asymmetry": 0.01, "Vzz_axis": "along b (towards a neighbouring La)", "isotope": "75As", "quadrupole_coupling_size_MHz": 5.18, "highest_NQR_line_MHz": 2.59}, "Se": {"Vzz_1e21_V_per_m2": -1.38, "asymmetry": 0.75}}}, "ground_state": {"method": "r²SCAN+rVV10", "program": "dft", "energy_above_hull_meV_per_atom": 3, "magnetic_order": "none"}, "notes_on_the_results": {"notes": ["By Löwdin's projections, As1's p orbital along the axis of Vzz holds 1.32 electrons, and the two across it 1.32 each on average; As2's p orbital along the axis of Vzz holds 1.32 electrons, and the two across it 1.33 each on average. These counts move charge from anions to cations, so they compare only between sites with like neighbours, and to about 0.03 electron. In our tests an imbalance of under 0.2 electron followed the gradient poorly."]}, "run_times": {"this_property": ["r²SCAN+rVV10 single point with electric field gradients, 2 runs (8 atoms): 13 s (864 k-points) and 27 s (1,680 k-points) on 16 vCPUs.", "r²SCAN+rVV10 single point (8 atoms, 360 k-points): 68 s on 4 vCPUs (Intel Xeon).", "Together these used 15 vCPU-minutes."]}}